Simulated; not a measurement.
{"material": "amorphous SiO₂/largely crystalline HfO₂ with an oxide layer of 50% Mg and 50% Sm", "family": "dipole layers between amorphous silica and largely crystalline hafnia", "design": {"dopant": "Mg", "codopant": "Sm", "share": 50}, "added_cations_1e14_per_cm2": {"Mg": 3.63, "Sm": 3.63}, "method": "Learned potentials made this structure. NEP89 quenched the two films, and PET-MAD relaxed them, and then, with every mass set to 25 u, melted the middle of the stack at 5000 K, held it at 3200 K for 4.5 ps, cooled it to 1400 K in 9 ps and then to 100 K, and relaxed it. r²SCAN in our DFT code at 500 eV (PAW, Γ point, dipole correction) then relaxed it for up to 12 steps, towards 0.12 eV/Å. Atoms tagged 0 stayed where the potentials put them, and those tagged 2 moved as one body. The undoped stacks' and crystalline oxides' values were calculated beforehand in our DFT code, with the same PAW files. A threshold shift is the vacuum step of a blank, which is the same stack with a layer of HfO₂, less this stack's. The learned potential is poor for open 4f shells, so it melted Y in place of Sm, and only the DFT relaxation tells the two apart. There Sm is trivalent, with its 4f electrons held in the core, so their levels are left out of the gap.", "check_against_measurements": "This method missed its check: for six elements, differences between mean shifts were 0.32 V off, where 0.25 was allowed and predicting no change gives 0.44. That supports a large change's direction, and not its size. The other quantities are unchecked. No measured shift was compared for Sm.", "limits": "There is no silicon channel, gate metal or fixed charge, and the layer was put at the interface by hand. The potentials have no explicit long-range electrostatics. PET-MAD's energies favour large dipoles more than r²SCAN's do, so it probably exaggerates differences between layers. The slab's free faces can set its gap. The melt's height is fixed by an assumed volume for each oxide, which the added thickness mostly repeats.", "note": "This is one small glass. Its step scatters from glass to glass by 0.6 to 1.2 V, depending on the layer, so only the mean of many is a prediction. A state's shares are as our DFT code divides it among the atoms, and another division would give other shares.", "caution": "Some of these results are doubtful; see the notes after them.", "zero_of_the_shifts": "The blank only adds HfO₂ to HfO₂, which should shift nothing, yet its vacuum step lies 0.26 ± 0.05 V from that of the stack with no layer, for an unknown cause. So the zero of these shifts is unsure by about that much, and those from the blank were mostly more negative than the measured ones.", "threshold_shift_of_all_cells_V": {"mean": -0.436, "standard_error": 0.072, "cells": 128, "mean_from_the_stack_with_no_layer": -0.172}, "r2SCAN": {"vacuum_step_hafnia_less_silica_eV": -1.224, "slab_gap_eV": 4.034, "highest_filled_state_shares": {"O": 0.95, "Si": 0.03, "Hf": 0.0, "Sm": 0.01, "Mg": 0.0}, "lowest_empty_state_shares": {"O": 0.39, "Si": 0.0, "Hf": 0.61, "Sm": 0.0, "Mg": 0.0}, "threshold_shift_V": -0.384, "largest_force_left_eV_per_angstrom": 0.112, "dopants": {"Mg": {"effective_coordination_number": 3.97, "oxygen_bond_angstrom": 1.983, "share_of_its_oxygens_on_Si": 0.6, "share_of_its_oxygens_on_Hf": 0.4}, "Sm": {"effective_coordination_number": 5.79, "oxygen_bond_angstrom": 2.327, "share_of_its_oxygens_on_Si": 0.33, "share_of_its_oxygens_on_Hf": 0.71}}, "Si_O_Si_bridges": 42, "oxygens_on_one_Si": 12, "O_O_bonds": 0}, "structure_from_the_learned_potentials": {"cell_angstrom": [10.5, 10.5, 29.0], "elements": "O O O Si O Si O Si O O O Si Si O Si O Si O O Si O O O Si Si O O O Si Si O Si O Si O Si O Si O Si O O Si O Si O O O O Si O O O O O O O O O O Si O Si O Si O O O O O Si O Hf Hf O Hf O O O O O O Hf O Hf Hf O Hf O Hf O O O O O Hf Hf Hf O O Hf O Hf O O O O Hf Hf O O O Hf O O O Hf O O Hf O O O Hf O O O O O O Hf O Hf O O O Hf O O Hf O O Hf O Sm O O O O Mg Mg Sm Mg O Sm Mg O O O O Sm O", "tags": "111010011010001111101001000000111001010101100100101101010011110010001110222112122122121111221112111212121121212122121122212221212111212212121221111111111111111111", "positions_angstrom": [[2.818, 5.864, 10.245], [1.519, 2.401, 14.323], [4.852, 0.244, 10.09], [3.048, 6.274, 8.701], [5.895, 5.838, 10.032], [3.704, 4.766, 6.236], [3.866, 1.414, 7.746], [5.556, 9.711, 11.128], [0.787, 7.898, 12.775], [5.513, 8.206, 5.621], [5.854, 3.686, 11.547], [8.765, 9.824, 6.554], [5.03, 0.634, 8.563], [2.208, 0.648, 5.797], [2.948, 0.125, 12.127], [7.004, 10.069, 11.795], [5.63, 7.207, 9.267], [8.998, 8.038, 11.554], [8.373, 1.598, 10.174], [8.962, 6.721, 6.745], [2.586, 6.986, 15.282], [8.94, 5.704, 8.024], [10.147, 10.12, 5.709], [1.797, 4.988, 11.129], [7.987, 1.631, 8.54], [7.657, 6.452, 5.774], [0.04, 3.918, 9.182], [5.44, 9.821, 7.671], [5.764, 9.775, 6.064], [8.961, 4.293, 8.821], [4.377, 9.774, 12.262], [8.403, 9.416, 12.329], [0.629, 1.183, 9.452], [3.611, 1.467, 6.146], [2.461, 5.691, 5.633], [4.117, 6.628, 15.689], [8.666, 0.412, 7.743], [8.903, 1.733, 11.716], [1.766, 6.825, 7.879], [1.142, 10.092, 9.481], [6.324, 6.992, 7.818], [8.107, 4.435, 10.174], [2.637, 2.987, 13.301], [6.371, 1.542, 8.613], [6.106, 6.777, 6.213], [9.448, 0.195, 12.199], [8.414, 3.063, 7.891], [5.112, 5.533, 5.81], [2.309, 10.243, 10.644], [1.471, 6.856, 6.27], [6.003, 8.392, 10.303], [0.44, 8.719, 10.08], [4.819, 0.511, 5.469], [0.46, 6.025, 11.078], [8.879, 8.308, 7.15], [4.396, 2.69, 17.32], [3.632, 4.993, 7.856], [3.628, 3.132, 5.823], [2.093, 10.207, 13.455], [10.337, 2.515, 11.548], [0.171, 7.67, 11.341], [8.228, 8.816, 13.806], [1.202, 9.896, 6.216], [1.726, 8.403, 5.736], [6.765, 4.878, 11.016], [1.096, 9.805, 7.82], [4.09, 7.516, 8.899], [7.354, 10.024, 5.737], [8.208, 2.309, 13.066], [1.954, 3.487, 10.448], [0.615, 2.68, 10.098], [10.402, 6.494, 6.003], [4.085, 9.433, 23.097], [9.341, 9.428, 23.109], [5.231, 0.68, 23.531], [3.011, 9.511, 19.389], [4.215, 0.548, 18.858], [0.305, 2.428, 21.712], [3.888, 3.238, 14.306], [5.557, 5.932, 21.712], [5.227, 4.183, 23.526], [6.967, 5.627, 17.838], [4.08, 5.93, 23.096], [8.087, 2.428, 21.526], [5.496, 0.888, 17.185], [1.422, 0.68, 21.994], [6.807, 4.226, 19.892], [0.559, 7.792, 17.778], [6.622, 9.577, 17.822], [8.233, 5.697, 19.434], [0.308, 9.43, 21.714], [8.082, 5.932, 21.525], [1.613, 7.71, 19.836], [6.813, 2.502, 17.903], [1.675, 4.125, 19.85], [1.417, 7.679, 21.99], [5.553, 4.133, 18.088], [2.915, 2.365, 19.231], [7.195, 7.619, 19.654], [2.791, 0.685, 23.47], [8.361, 2.278, 15.161], [10.484, 7.674, 23.524], [2.991, 6.035, 19.348], [5.227, 7.68, 23.528], [9.482, 6.099, 14.586], [6.83, 0.721, 19.982], [8.045, 0.68, 23.488], [6.004, 7.593, 17.684], [4.082, 2.43, 23.099], [7.154, 4.098, 15.252], [2.83, 5.927, 21.508], [2.077, 9.189, 17.661], [1.418, 4.178, 21.992], [2.836, 9.441, 21.509], [4.633, 8.142, 16.223], [5.562, 9.433, 21.717], [8.098, 2.326, 19.444], [9.178, 0.797, 18.976], [2.788, 4.181, 23.465], [9.339, 2.426, 23.109], [0.302, 5.927, 21.709], [9.325, 3.976, 19.429], [8.042, 7.681, 23.482], [6.672, 4.181, 22.008], [10.484, 4.177, 23.527], [0.299, 8.354, 15.87], [2.835, 2.428, 21.508], [9.559, 6.101, 17.847], [2.788, 7.682, 23.46], [1.848, 2.539, 17.591], [8.042, 9.668, 19.384], [9.399, 8.819, 18.162], [9.336, 5.926, 23.108], [4.974, 6.09, 14.486], [8.041, 4.179, 23.482], [8.091, 9.438, 21.526], [8.383, 5.507, 16.085], [10.488, 0.677, 23.529], [1.851, 0.684, 19.896], [6.677, 0.681, 22.012], [4.507, 5.797, 17.124], [5.561, 2.43, 21.718], [6.672, 7.681, 22.009], [3.982, 0.507, 15.957], [8.612, 9.423, 15.931], [9.666, 0.763, 15.133], [2.216, 4.494, 12.649], [1.71, 6.018, 17.83], [7.189, 5.665, 12.38], [8.382, 6.872, 13.184], [2.973, 2.294, 15.908], [2.724, 9.282, 15.51], [0.758, 6.987, 14.46], [4.252, 7.702, 19.121], [5.706, 4.304, 13.62], [0.488, 0.838, 13.73], [7.078, 0.895, 15.807], [9.383, 3.638, 16.375], [3.022, 1.77, 12.229], [4.13, 4.269, 19.431], [0.438, 4.152, 17.944], [7.471, 7.444, 16.251]]}, "structure_after_r2SCAN": {"cell_angstrom": [10.5, 10.5, 29.0], "elements": "O O O Si O Si O Si O O O Si Si O Si O Si O O Si O O O Si Si O O O Si Si O Si O Si O Si O Si O Si O O Si O Si O O O O Si O O O O O O O O O O Si O Si O Si O O O O O Si O Hf Hf O Hf O O O O O O Hf O Hf Hf O Hf O Hf O O O O O Hf Hf Hf O O Hf O Hf O O O O Hf Hf O O O Hf O O O Hf O O Hf O O O Hf O O O O O O Hf O Hf O O O Hf O O Hf O O Hf O Sm O O O O Mg Mg Sm Mg O Sm Mg O O O O Sm O", "tags": "111010011010001111101001000000111001010101100100101101010011110010001110222112122122121111221112111212121121212122121122212221212111212212121221111111111111111111", "positions_angstrom": [[2.829, 5.835, 10.239], [1.439, 2.317, 14.186], [4.889, 0.221, 10.086], [3.048, 6.274, 8.701], [5.842, 5.768, 9.947], [3.704, 4.766, 6.236], [3.866, 1.414, 7.746], [5.56, 9.666, 11.108], [0.865, 7.807, 12.689], [5.513, 8.206, 5.621], [5.89, 3.465, 11.2], [8.765, 9.824, 6.554], [5.03, 0.634, 8.563], [2.208, 0.648, 5.797], [2.958, 0.133, 11.977], [7.019, 10.027, 11.737], [5.62, 7.176, 9.253], [9.021, 7.966, 11.426], [8.361, 1.57, 10.145], [8.962, 6.721, 6.745], [2.61, 6.488, 14.923], [8.94, 5.704, 8.024], [10.147, 10.12, 5.709], [1.772, 4.955, 11.067], [7.987, 1.631, 8.54], [7.657, 6.452, 5.774], [0.04, 3.918, 9.182], [5.44, 9.821, 7.671], [5.764, 9.775, 6.064], [8.961, 4.293, 8.821], [4.358, 9.743, 12.221], [8.417, 9.326, 12.214], [0.59, 1.162, 9.46], [3.611, 1.467, 6.146], [2.461, 5.691, 5.633], [4.164, 6.19, 15.275], [8.666, 0.412, 7.743], [8.86, 1.67, 11.674], [1.766, 6.825, 7.879], [1.144, 10.088, 9.444], [6.324, 6.992, 7.818], [8.145, 4.446, 10.162], [2.552, 2.941, 13.204], [6.371, 1.542, 8.613], [6.106, 6.777, 6.213], [9.44, 0.13, 12.104], [8.414, 3.063, 7.891], [5.112, 5.533, 5.81], [2.4, 10.251, 10.476], [1.471, 6.856, 6.27], [6.004, 8.326, 10.319], [0.48, 8.716, 10.063], [4.819, 0.511, 5.469], [0.444, 5.98, 10.984], [8.879, 8.308, 7.15], [4.545, 2.16, 16.989], [3.632, 4.993, 7.856], [3.628, 3.132, 5.823], [2.0, 10.2, 13.205], [10.285, 2.485, 11.54], [0.19, 7.623, 11.268], [8.227, 8.654, 13.643], [1.202, 9.896, 6.216], [1.726, 8.403, 5.736], [6.719, 4.777, 10.869], [1.096, 9.805, 7.82], [4.09, 7.516, 8.899], [7.354, 10.024, 5.737], [8.075, 2.191, 12.999], [1.939, 3.445, 10.419], [0.58, 2.659, 10.09], [10.402, 6.494, 6.003], [4.275, 8.952, 22.657], [9.532, 8.947, 22.669], [5.422, 0.199, 23.091], [3.142, 9.02, 18.965], [4.388, 0.029, 18.503], [0.495, 1.947, 21.272], [3.808, 3.088, 14.216], [5.747, 5.45, 21.272], [5.418, 3.701, 23.086], [7.066, 5.288, 17.512], [4.271, 5.448, 22.656], [8.278, 1.947, 21.086], [5.553, 0.361, 16.766], [1.613, 0.199, 21.554], [6.989, 3.688, 19.401], [0.736, 7.298, 17.442], [6.723, 9.085, 17.439], [8.388, 5.218, 19.028], [0.498, 8.948, 21.274], [8.273, 5.45, 21.085], [1.791, 7.23, 19.417], [7.062, 2.033, 17.309], [1.902, 3.658, 19.422], [1.607, 7.197, 21.55], [5.769, 3.672, 17.523], [3.138, 1.868, 18.834], [7.298, 7.162, 19.308], [2.981, 0.203, 23.029], [8.216, 1.922, 15.097], [10.675, 7.193, 23.084], [3.174, 5.499, 18.922], [5.417, 7.199, 23.087], [9.477, 5.726, 14.196], [7.019, 0.289, 19.554], [8.236, 0.199, 23.047], [6.045, 7.14, 17.274], [4.272, 1.948, 22.658], [6.987, 3.767, 15.274], [3.02, 5.445, 21.067], [2.2, 8.734, 17.251], [1.609, 3.697, 21.551], [3.026, 8.959, 21.069], [4.674, 7.692, 15.831], [5.753, 8.952, 21.277], [8.255, 1.833, 18.935], [9.099, 0.273, 18.102], [2.978, 3.7, 23.025], [9.529, 1.944, 22.668], [0.492, 5.446, 21.268], [9.487, 3.487, 18.997], [8.232, 7.199, 23.042], [6.863, 3.699, 21.568], [10.674, 3.696, 23.086], [0.354, 7.907, 15.572], [3.025, 1.946, 21.068], [9.674, 5.662, 17.435], [2.978, 7.201, 23.019], [2.005, 1.939, 17.249], [8.117, 9.14, 18.989], [9.609, 8.235, 18.055], [9.527, 5.445, 22.668], [4.995, 5.753, 14.018], [8.231, 3.698, 23.042], [8.281, 8.956, 21.086], [8.45, 5.173, 15.758], [10.679, 0.196, 23.089], [2.01, 0.204, 19.475], [6.867, 0.2, 21.571], [4.623, 5.322, 16.659], [5.752, 1.949, 21.278], [6.862, 7.2, 21.569], [4.026, 0.056, 15.571], [8.749, 9.132, 15.797], [9.656, 0.577, 14.962], [2.123, 4.466, 12.61], [1.872, 5.54, 17.424], [7.097, 5.483, 12.273], [8.241, 6.739, 13.068], [3.072, 1.835, 15.6], [2.683, 8.834, 15.001], [0.779, 6.506, 14.123], [4.396, 7.221, 18.701], [5.758, 3.833, 13.369], [0.43, 0.786, 13.56], [7.002, 0.347, 15.362], [9.39, 3.307, 16.009], [3.034, 1.774, 12.105], [4.365, 3.821, 18.925], [0.611, 3.638, 17.446], [7.53, 7.044, 15.823]]}, "notes_on_the_results": {"known_limit": "Where our DFT code holds a lanthanide's 4f shell in the core, it uses pslibrary's PAW files with an added f projector. That projector was set by agreement with VASP, so a repeat in VASP isn't wholly independent. "}, "run_times": ["melt and quench of 2 cells with the learned potential PET-MAD, 64 runs (162 atoms): 2,073 to 5,385 s each on 4 vCPUs (AMD EPYC, Intel Xeon).", "r²SCAN relaxation in our DFT code, 128 runs (162 atoms): 126 to 837 s each on 16 vCPUs (AMD EPYC, Intel Xeon).", "HSE06 single point in our DFT code, 4 runs (162 atoms): 454 to 574 s each on 16 vCPUs (AMD EPYC)."]}